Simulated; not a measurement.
{"film": "amorphous In₂O₃", "guest": "Mg", "method": "Plane-wave PAW DFT in our DFT code, at Γ, in fixed periodic cells with one added atom of the guest. Many starts were proposed by a learned potential, and r²SCAN found every structure here, with a cutoff of 330 eV, coarse grids and a held total spin. Energies are single points at those structures, with a free spin and the program's search for lower electronic states, in r²SCAN, r²SCAN+rVV10 and PBEsol at 570 eV, and in HSE06 and DD-PBE0 at 510 eV. (The cutoffs are smooth, and the program's warnings quote their upper ends, 10% higher.) Another method may prefer another site, spin or path than r²SCAN's. DD-PBE0 is PBE0 with 1/ε∞ of exact exchange, here 0.23. A full shell with a wide gap was tested for a magnetic state only in r²SCAN. There is no spin–orbit coupling, and no thermal or zero-point term. A cell's highest filled and lowest empty Kohn–Sham levels are given where they lie at the guest, shifted for its images, which can put them outside the gap.", "cells": "The film is modelled by 6 periodic cells, with no surface, which were chosen from 8 for a low energy and a wide gap. First the learned potential PET-MAD-S 1.6 quenched them from the melt at a median rate of about 60 K/ps, with springs to keep hot anions from pairing. r²SCAN, in an earlier build of our DFT code, then aged each by keeping whichever of over 100 local disturbances lowered it, and r²SCAN+rVV10 relaxed it to zero stress. This record uses 2 of them.", "check_against_measurements": "We found no measured energy of solution or charge level to check these against. Ten ions' bonds in silica, two silicate glasses and As₂Se₃ were a mean of 3.7% from those in X-ray absorption, and mostly too long, which missed our mark of 3%. The measured ions have compensating charges nearby, which these lack, and six are in a glass of another composition.", "known_errors": "Cells scatter by a median 0.14 eV, and in 10 trials another seed's first search moved the stablest energy by a mean of 0.15 eV (each about 6% of a typical one), and at worst by 0.65 eV. In cells four times as large, 9 energies at charge +1 moved by a mean of 0.02 eV (about 1%), 16 at +2 by 0.10 eV (2%), and 10 at higher charges by 0.25 eV (5%), and at worst by 0.53 eV. About a tenth of charged sites have a potential that is centred away from the guest, and can be further off. VASP's r²SCAN, at the same structures, differed from 21 energies of solution by a mean of 0.04 eV (1.5%). A search twice as hard found a site over 0.1 eV lower for 16 of 81 charges, and ended that much higher for 3. Real films have rarer and deeper sites, and other defects, than a few small cells do, and their density may differ.", "film_alone": {"atoms_in_a_cell": {"In": 42, "O": 63}, "density_g_per_cm3": 7.13, "r²SCAN_permittivity_at_Γ_as_a_median_of_three_cells": {"static": 15.25, "optical": 4.4}, "gap_at_Γ_eV": {"r²SCAN": 1.14, "r²SCAN+rVV10": 1.1, "PBEsol": 0.56, "HSE06": 2.1, "DD-PBE0": 2.64}}, "definitions": "An energy of solution is that of moving one atom from its own crystal (hcp Mg, relaxed in each semilocal method on a dense mesh), or from the vacuum, to the lowest site found in a cell. Any electrons go to or from the middle of that method's gap. A real contact sets another Fermi level, and each eV higher adds the charge × 1 eV, so a negative energy needn't mean that the metal dissolves. A charge is the whole cell's, and needn't be the guest's oxidation state. Its images are corrected by Kumagai and Oba's scheme. Charges from 0 to +2 were tried. A learned potential relaxed over 100 starts in a cell, in its voids and its bonds, and at each charge r²SCAN relaxed the lowest few and some others. In cell 1 r²SCAN also started from low sites found there for Cu, Zn and Ag. In cell 2 r²SCAN also started from low sites found there for Pd, Zn and Cu. The guest replaces no atom, so a slow reaction with the film could end lower. A charge has values only if r²SCAN leaves no loose electron, hole or spin in the film in at least half of the cells, though the film's own bonds may take up or give a pair of electrons. A level under 0 or over the gap lies in a band. Two of the film's atoms count as bonded up to 0.33 Å over their covalent radii's sum, unless both are Si, Ge, B or P and they share two or more N, O or C neighbours. A bond is listed as broken or made only if their distance also changes by over 0.5 Å, and a metal's contacts with metals, Si or Ge aren't listed.", "stablest_charge_at_mid-gap": {"r²SCAN": "+2", "r²SCAN+rVV10": "+2", "PBEsol": "+2", "HSE06": "+2", "DD-PBE0": "+2"}, "its_mean_energy_of_solution_eV": {"from_its_crystal": {"r²SCAN": -5.26, "r²SCAN+rVV10": -5.42, "PBEsol": -5.21}, "from_the_free_atom": {"r²SCAN": -6.97, "r²SCAN+rVV10": -7.24, "PBEsol": -6.92, "HSE06": -7.18, "DD-PBE0": -7.18}}, "methods_agree_on": {"the_sign_from_its_crystal": true, "the_sign_from_the_free_atom": true}, "by_charge": {"+2": {"mean_from_its_crystal_eV": {"r²SCAN": -5.26, "r²SCAN+rVV10": -5.42, "PBEsol": -5.21}, "mean_from_the_free_atom_eV": {"r²SCAN": -6.97, "r²SCAN+rVV10": -7.24, "PBEsol": -6.92, "HSE06": -7.18, "DD-PBE0": -7.18}, "r²SCAN_lowest_sites": {"cell 1": {"from_its_crystal_eV": -4.69, "charge_correction_in_that_eV": 0.3, "film's_bonds_changed": {"broken": {"In–O": 11}, "made": {"In–O": 7}}, "neighbours_Å": "O 1.95, O 1.97, O 2.04, O 2.05, O 2.12", "guest's_Bader_charge_e": 1.74, "cell's_moment_μB": 0, "atoms_within_3.6_Å_of_the_guest_xyz": "O 1.62 -0.80 0.72; O -0.15 0.64 -1.86; O 0.79 1.82 0.46; O -1.84 0.73 0.51; O -0.64 -2.01 -0.22; In -2.55 -1.29 0.19; In 0.66 -2.46 1.57; O -0.95 -1.28 2.59; In 2.34 1.01 1.65; In -2.12 1.37 -1.75; In -0.85 2.90 0.96; In 1.09 2.50 -1.64; In 3.10 -0.81 -0.75; O 2.03 -1.67 -2.32; O -1.02 3.25 -1.10; In 0.74 -0.31 -3.49"}, "cell 2": {"from_its_crystal_eV": -5.83, "charge_correction_in_that_eV": 0.36, "film's_bonds_changed": {"broken": {"In–O": 1}}, "neighbours_Å": "O 1.97, O 1.98, O 2.04, O 2.07, O 2.22", "guest's_Bader_charge_e": 1.74, "cell's_moment_μB": 0, "atoms_within_3.6_Å_of_the_guest_xyz": "O 1.67 0.80 0.66; O -1.44 0.79 1.10; O 0.10 -1.09 -1.72; O 0.12 -1.80 1.03; O -0.30 1.63 -1.48; In -1.97 -1.15 1.71; In 1.47 2.45 -0.67; In -2.18 2.01 -0.56; O -2.53 -1.73 -0.32; In 1.10 -2.78 -0.83; In 0.46 0.54 -3.16; In 1.99 -1.54 2.09; In -1.95 -1.36 -2.36; O 2.73 -1.95 0.14; O 2.36 1.20 -2.17; In 3.37 -0.31 -0.99; O -3.08 0.37 -1.81"}}}}, "charges_with_no_value": {"0": "In r²SCAN an electron lies in the film, away from the guest, in most or all of the cells.", "+1": "In r²SCAN an electron lies in the film, away from the guest, in most or all of the cells."}, "run_times": ["the guest's starting places, by geometry alone, 2 runs: 12 to 14 s each on 4 vCPUs (Intel Xeon).", "relaxations with a learned potential, and not DFT, 12 runs (106 atoms): 4 to 20 s each on one shared H100.", "relaxations at each charge, in r²SCAN at the searches' cutoff, in our DFT code, 2 runs (106 atoms): 358 to 1,519 s each on 8 vCPUs (AMD EPYC 9755, Intel Xeon).", "relaxations at each charge, in r²SCAN at the searches' cutoff, in our DFT code, 2 runs (106 atoms): 165 to 185 s each on 4 vCPUs (AMD EPYC 9755).", "single points in r²SCAN, then r²SCAN+rVV10, then PBEsol, with the search for lower states, in our DFT code, 4 runs (105 to 106 atoms): 98 to 195 s each on 8 vCPUs (AMD EPYC).", "single points in HSE06, then DD-PBE0, with the search for lower states, in our DFT code, 2 runs (105 atoms): 24 to 28 s each on one H200.", "relaxations of the film with the guest taken out, in r²SCAN at the searches' cutoff, in our DFT code, 2 runs (105 atoms): 63 to 340 s each on 4 vCPUs (AMD EPYC, Intel Xeon).", "single points in HSE06, then DD-PBE0, with the search for lower states, in our DFT code, 2 runs (106 atoms): 27 to 30 s each on one H100.", "the free atom in r²SCAN, in our DFT code (1 atoms): 39 s on 8 vCPUs (AMD EPYC).", "the free atom in r²SCAN+rVV10, in our DFT code (1 atoms): 51 s on 8 vCPUs (AMD EPYC).", "the free atom in PBEsol, in our DFT code (1 atoms): 7 s on 8 vCPUs (AMD EPYC).", "the free atom in HSE06, in our DFT code (1 atoms): 27 s on 8 vCPUs (AMD EPYC).", "the free atom in DD-PBE0, in our DFT code (1 atoms): 65 s on 8 vCPUs (AMD EPYC).", "the guest's own crystal, relaxed in r²SCAN, in our DFT code (2 atoms): 18 s on 8 vCPUs (AMD EPYC).", "the guest's own crystal, relaxed in r²SCAN+rVV10, in our DFT code (2 atoms): 13 s on 8 vCPUs (AMD EPYC).", "the guest's own crystal, relaxed in PBEsol, in our DFT code (2 atoms): 9 s on 8 vCPUs (AMD EPYC)."]}